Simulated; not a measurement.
{"material": "amorphous Sb₃₆Se₆₄", "nominal_atomic_percent": {"Sb": 36.0, "Se": 64.0}, "how_its_cells_were_made": "A learned potential (a NEP) cooled 6 melts of about 100 atoms (starting temperature 1200 K) at 0.7 to 2.1 K/ps, under 0.3 GPa, and another, PET-MAD, annealed them. VASP, in r²SCAN+rVV10 without spin, then relaxed each glass's atoms and volume at 0 K. The melts were cooled under a load, which was chosen to bring six trial glasses near their measured densities. So fast a quench leaves more disorder than a real glass has, and the composition may really crystallise or unmix.", "cell": "Number 1 of 6. One cell's values scatter about the glass's.", "atoms_in_the_cell": {"Sb": 36, "Se": 64}, "structure": {"method": "A learned potential's quench, last relaxed in r²SCAN+rVV10 by our DFT code.", "cubic_cell_side_angstrom": 14.549, "positions_angstrom": {"Sb": [[0.21, 7.82, 12.14], [4.64, 0.68, 2.95], [5.22, 7.03, 10.9], [3.87, 9.66, 5.89], [9.18, 9.23, 9.39], [5.58, 11.84, 8.81], [5.0, 5.74, 4.6], [0.53, 8.13, 8.12], [10.47, 3.55, 7.5], [10.85, 10.92, 6.3], [14.3, 1.16, 12.7], [11.31, 14.01, 2.85], [3.25, 0.17, 12.71], [1.18, 7.26, 4.2], [2.42, 3.35, 5.41], [9.0, 2.05, 10.86], [10.11, 7.79, 12.24], [4.1, 3.83, 12.46], [11.85, 5.03, 14.36], [8.32, 0.09, 5.5], [4.21, 0.18, 6.64], [5.37, 11.28, 13.04], [14.54, 11.18, 5.08], [3.66, 7.23, 0.59], [7.15, 2.77, 14.45], [12.33, 5.09, 10.38], [8.58, 8.89, 1.03], [0.15, 1.07, 8.75], [6.64, 6.94, 7.6], [8.83, 13.2, 12.6], [0.78, 13.51, 2.3], [11.73, 4.17, 3.39], [0.38, 12.21, 10.22], [12.14, 8.34, 3.04], [7.18, 11.23, 3.95], [1.47, 10.43, 0.18]], "Se": [[7.71, 8.3, 13.15], [1.74, 1.62, 14.37], [8.24, 4.62, 5.72], [1.96, 13.75, 8.85], [3.47, 9.38, 13.21], [8.19, 2.66, 8.41], [5.74, 8.23, 4.65], [6.48, 10.37, 1.52], [1.9, 8.62, 10.26], [11.42, 6.46, 4.75], [3.98, 4.9, 10.11], [4.82, 2.53, 1.12], [11.3, 10.63, 8.87], [4.34, 13.15, 14.53], [8.35, 8.83, 6.98], [11.75, 7.62, 14.35], [8.69, 12.39, 6.74], [12.65, 12.76, 5.91], [13.71, 4.4, 12.63], [8.56, 5.99, 3.85], [4.85, 8.49, 8.77], [6.23, 5.0, 13.43], [7.54, 6.31, 9.98], [1.4, 13.36, 4.83], [13.75, 5.06, 6.75], [2.46, 7.01, 6.51], [10.32, 10.81, 0.38], [1.0, 13.28, 12.66], [12.78, 7.78, 10.49], [7.52, 11.11, 10.34], [6.01, 14.43, 8.48], [2.47, 5.53, 13.62], [2.99, 5.64, 2.92], [10.12, 5.16, 12.02], [13.82, 11.35, 2.41], [10.15, 9.87, 3.34], [11.07, 14.21, 13.59], [13.29, 8.89, 5.39], [0.14, 4.93, 8.88], [1.21, 2.23, 10.86], [1.14, 7.96, 0.96], [2.3, 9.6, 3.79], [4.04, 12.14, 10.92], [4.8, 11.95, 4.66], [10.1, 1.66, 2.01], [6.72, 1.34, 12.32], [9.2, 14.13, 10.2], [10.79, 5.96, 8.41], [13.64, 4.8, 1.8], [7.8, 13.64, 3.11], [11.81, 2.57, 9.67], [5.51, 1.95, 5.05], [13.04, 13.96, 10.02], [10.73, 0.9, 5.0], [9.78, 5.01, 1.79], [14.33, 3.1, 5.54], [14.11, 10.22, 13.0], [2.2, 1.63, 3.46], [6.58, 5.36, 2.57], [13.47, 0.75, 2.31], [10.68, 1.88, 14.23], [10.49, 11.17, 12.57], [2.95, 2.22, 7.72], [1.21, 10.61, 7.43]]}}, "density": {"method": "The volume that VASP's r²SCAN+rVV10 gave after the learned potential's quench.", "known_error": "It was about 4% under the measured density in 32 chalcogenide glasses and films.", "g_per_cm3": 5.09}, "thermal_conductivity": {"method": "Calculated by the harmonic theory of Allen and Feldman, in r²SCAN+rVV10 without spin, by our plane-wave PAW DFT code. That relaxed the cell's atoms again at its volume, to 0.003 eV/Å, and found its force constants by perturbation theory, at 300 eV and Γ. They were interpolated to 4×4×4 wavevectors. The long-ranged forces of the Born charges are left out in this cell, where the filled and empty levels at that k-point, which may be a defect's, lie within 0.5 eV, and the levels there are smeared by 0.05 eV. A mode's diffusivity sums its couplings to the others by the heat flux, and we gave that sum's delta function a Gaussian's standard deviation of 0.33 meV, which is four spacings of the lower half of the modes. The modes have Bose–Einstein statistics, and the structure is frozen at every temperature. Anharmonicity, the long free paths of sound waves, any electrons' heat and a film's interfaces are left out.", "known_error": "It usually reads low, and it failed its check on changes. For about 35 chalcogenide glasses and films at room temperature, it gave a median of about 0.75 of the measured value, and 0.6 to 1.15 for eight in ten. Most bulk selenides read about 0.7, as did Ge₂Sb₂Te₅, the best-measured film, while one laboratory's films and two Te-rich glasses mostly read high. It followed the changes among bulk Ge–Ga–Se glasses, but among like tellurides it did worse than assuming none. Other temperatures are unchecked, and many such glasses soften or crystallise below 600 K.", "at_300_k_w_per_m_k": 0.163, "along_x_y_and_z_at_300_k_w_per_m_k": [0.152, 0.154, 0.182], "by_temperature_w_per_m_k": {"100 K": 0.147, "150 K": 0.156, "200 K": 0.16, "250 K": 0.162, "300 K": 0.163, "400 K": 0.164, "500 K": 0.165, "600 K": 0.165}}, "notes_on_the_results": {"remarks": ["1 of the 6 melts showed Bragg peaks at first, and ended amorphous only when cooled again, faster."]}, "run_times": ["r²SCAN+rVV10 relaxation, perturbation theory and Allen–Feldman sums in our DFT code (100 atoms): 821 s on 16 vCPUs (AMD EPYC)."]}